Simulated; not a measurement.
{"formula": "BiInTeS2", "space_group": "P2_1/m", "property": "point defect", "of": {"defect": "Bi vacancy"}, "method": {"name": "HSE06 supercell at one k-point, with the atoms held where r²SCAN+rVV10 left them after a search in PBEsol, and corrected for its size", "program": "VASP 6.6.1, with our DFT code for the band gap and the permittivities, and pydefect 0.10.1 for the correction"}, "notes": ["Charges from +3 to −3 were calculated, in a supercell of 50 atoms whose images lie 11.0 Å apart. There, at one mean-value k-point, away from Γ, VASP relaxed 52 defect structures with PBEsol, and then, with r²SCAN+rVV10, the best at each charge that the defect held. A relaxation stops, often at its first step in the second functional, once it is predicted to gain under 4 meV more in the first or 8 meV in the second, and that gain is counted. One that runs out of steps may have up to 50 meV left. The size correction (after Kumagai and Oba) uses a static permittivity of 20 to 109 by axis.", "The remaining notes are on the crystal's structure and ground state.", "With spin–orbit coupling a gap in r²SCAN+rVV10 is usually too narrow, so it needn't be nearer the real one than the gap without."], "caution": "Some of these results are doubtful; see the notes after them.", "values": {"host_band_gap_eV": 1.61, "stable_charges": null, "transition_levels": [{"charges": "+3/+1", "above_valence_band_eV": null, "below_conduction_band_eV": null}, {"charges": "+1/-1", "above_valence_band_eV": null, "below_conduction_band_eV": null}, {"charges": "-1/-3", "above_valence_band_eV": 0.93, "below_conduction_band_eV": 0.68}]}, "structure": {"cell": {"a": 6.748, "b": 5.321, "c": 7.947, "beta": 96.66}, "sites": [["Bi", "2e", 0.2416, 0.25, 0.4084], ["In", "2e", 0.1172, 0.25, 0.8619], ["Te", "2e", 0.4946, 0.25, 0.7628], ["S", "2e", 0.9015, 0.25, 0.5711], ["S", "2e", 0.9453, 0.25, 0.1215]], "relaxed_in": "r²SCAN+rVV10", "starting_structure": "a calculated one from the Alexandria database"}, "ground_state": {"method": "r²SCAN+rVV10", "program": "our DFT code", "energy_above_hull_meV_per_atom": 110, "magnetic_order": "none"}, "notes_on_the_results": {"notes": ["VASP then ran HSE06 on seven of the defect's structures and on the perfect cell, with the atoms held. Those are the states that were stable in r²SCAN or might become so, and the hybrid hasn't tested any other charge. The valence-band top is the perfect cell's highest level, moved by r²SCAN's step from its k-point to the true top, and the gap of 1.6 eV is HSE06's by our DFT code. These values leave out spin–orbit coupling, which narrows the ground state's gap by 0.12 eV.", "As the Fermi level rises through the gap, the defect's charge seems to go from +3 to +1, then −1, then −3. (+3/+1) isn't settled, and came out 0.59 eV above the valence-band top and 1.02 eV below the conduction-band bottom. It takes more than one electron at once (negative U), and there the charge +2 lies 0.57 eV higher. (+1/−1) isn't settled: at a charge of 0, its hole might trap itself in so polar a crystal, and no distortion that would trap it was calculated. Whatever that state's energy, the charges +1 and −1 cross 0.80 eV above the valence-band top and 0.81 eV below the conduction-band bottom, so the acceptor level is at least that deep. The charge of +1 may not be stable at all, since the state at a charge of 0 may lie lower. (−1/−3) lies 0.93 eV above the valence-band top and 0.68 eV below the conduction-band bottom. It takes more than one electron at once (negative U), and there the charge −2 lies 0.44 eV higher.", "Counting from the valence-band top, the study from r²SCAN+rVV10's energies, in the same gap, has (+3/+1) at 0.47 eV; (+1/−1) unsettled at 0.69 eV; (−1/−3) at 0.84 eV.", "At a charge of −3, its 4 nearest S (at first 2.76 to 2.85 Å away) move by 0.1 to 0.4 Å inwards, and its nearest Te (at first 3.12 Å away) moves about 0.25 Å outwards. At a charge of −1, one S atom nearby moves 1.2 Å away from the site, and then has 1 Te at 2.49 Å, 1 In at 2.59 Å and 1 Bi at 2.99 Å. At a charge of +1, one S atom nearby moves 1.3 Å, and then has 1 Te at 2.49 Å, 1 In at 2.60 Å and 1 Bi at 2.88 Å, and two Te have formed a bond of 2.81 Å. At a charge of +3, one Te atom nearby moves 3.6 Å, into the empty site, and then has 4 S at 2.42 to 2.65 Å.", "At a charge of +2, +1 and 0 at least one starting structure didn't settle, or rearranged the whole cell, and is left out. At a charge of −1 or above, the vacancy's holes can bond the anions around it in many ways. So further starting structures brought those anions together, or moved one towards the empty site. The most promising new structures, if any, were also relaxed in r²SCAN+rVV10, and count where it finds them clearly lower. A still lower one isn't ruled out.", "At a charge of +3 it has in effect become Te on Bi's site beside a vacancy of Te. No barrier to that change was calculated, so a plain vacancy may persist, with other levels. Only the nearest neighbours are listed, so longer bonds may be left out.", "The remaining notes are on the crystal's structure and ground state.", "Spin–orbit coupling narrows the gap in r²SCAN+rVV10 little, if at all. In our tests on such compounds of Pb, Bi or Po, that gap was typically 20 to 30% narrower than HSE06's, which may itself be too wide."], "on_the_method": {"known_error": "This sort of defect wasn't checked systematically, but donors' levels deeper than 0.1 eV were 0.3 eV from measured ones on average, and anion vacancies' 0.5 eV."}}, "run_times": {"this_property": ["Our DFT code, r²SCAN single point, 2 runs (10 atoms): 6 s (36 k-points) and 17 s (150 k-points) on 4 vCPUs (AMD EPYC).", "Our DFT code, r²SCAN single point with band energies (10 atoms, 36 k-points, bands at 97 k-points): 9 s on 16 vCPUs (AMD EPYC).", "Our DFT code, r²SCAN single point with band energies, 4 runs (10 atoms): from 9 s (36 k-points, bands at 10 k-points) to 22 s (36 k-points, bands at 67 k-points) on 4 vCPUs, summing to 55 s.", "Our DFT code, HSE06 single point with band energies (10 atoms, 75 k-points, bands at 9 k-points): 6.4 min on 16 vCPUs (AMD EPYC).", "Our DFT code, r²SCAN DFPT Γ-point phonons, permittivity and Born charges with their ground state (10 atoms, 60 k-points, 280-point k-mesh for the density and further k-points of its own for the field's response): 98 s on 16 vCPUs (AMD EPYC).", "Our DFT code, r²SCAN DFPT Γ-point phonons with their ground state (10 atoms, 210 k-points): 56 s on 16 vCPUs (AMD EPYC).", "pydefect, finite-size charge corrections, 76 runs: 2 to 6 s each on 4 vCPUs (AMD EPYC), summing to 3.8 min.", "Its runs, timed or not, include those on the perfect crystal, and the semilocal search for the defect's structures."]}}